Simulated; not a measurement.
{"formula": "GeIrTe4", "space_group": "C2/m", "property": "relaxed structure and formation energy", "method": {"name": "r²SCAN+rVV10", "program": "dft", "known_error": "On layered crystals in our tests, it missed measured formation enthalpies by 0.08 eV per atom and volumes by 1.9% on average. Its competing phases and elements may have used any of our builds. Put on one zero, their energies agreed within 0.13 meV per atom in nine of ten, but about one magnetic run in fifty ended in another state."}, "notes": ["A learned potential took the relaxation's first steps, and DFT finished it. No distortion of lower symmetry was looked for, except any that an order of spins or orbitals brings, so the crystal may be unstable against one.", "The values with spin–orbit coupling rest on a further run, with no atom moved. All the others leave it out.", "The hull is built from a list of measured and predicted phases of these elements, in the same method. Most of those were relaxed by a learned potential and then loosely by DFT, which in a few left the potential's cell as it was.", "In our tests the cohesive energies of 22 transition metals missed by 0.4 eV per atom on average, and a compound carries its elements' errors in proportion.", "The states at the Fermi level are averaged over about 0.1 eV.", "A label such as Te1 counts that element's sites, in the structure's order.", "The formation energy is relative to diamond Ge, fcc Ir and trigonal Te.", "Our list of phases has no other structure of this formula, so none was compared."], "structure": {"cell": {"a": 13.037, "b": 4.036, "c": 6.915, "beta": 121.63}, "sites": [["Ge", "2a", 0, 0, 0], ["Ir", "2d", 0, 0.5, 0.5], ["Te", "4i", 0.1248, 0, 0.7772], ["Te", "4i", 0.3638, 0, 0.6803]], "relaxed_in": "r²SCAN+rVV10", "before_relaxation": {"source": "a calculated one from the Alexandria database", "space_group": "C2/m", "cell": {"a": 13.206, "b": 4.077, "c": 7.001, "beta": 121.73}, "sites": [["Ge", "2a", 0, 0, 0], ["Ir", "2d", 0, 0.5, 0.5], ["Te", "4i", 0.124, 0, 0.776], ["Te", "4i", 0.3636, 0, 0.6777]]}}, "values": {"formation_energy_eV_per_atom": -0.188, "energy_above_hull_meV_per_atom": 50, "cohesive_energy_eV_per_atom": 3.8, "band_gap_eV": 0.0, "states_at_fermi_level_per_eV_per_atom": 0.45, "unenhanced_sommerfeld_coefficient_mJ_per_K2_per_mol_of_atoms": 1.06, "density_g_per_cm3": 8.31, "volume_Å3_per_atom": 25.82, "magnetic_order": "none", "formation_energy_with_spin_orbit_eV_per_atom": -0.185, "band_gap_with_spin_orbit_eV": 0.0, "states_at_fermi_level_with_spin_orbit_per_eV_per_atom": 0.4, "dimensions_of_bonding": 2, "is_polar": false, "nearest_neighbours_Å": {"Ir–Te": 2.65, "Ge–Te": 2.77}, "neighbours": {"Ge": "6 Te (2 at 2.77 and 4 at 2.83 Å) [GeTe₆ octahedron, angles 83 to 97°]", "Ir": "6 Te (2 at 2.65 and 4 at 2.67 Å) [IrTe₆ octahedron, angles 82 to 98°]", "Te1": "2 Ir at 2.67 Å and 1 Ge at 2.77 Å", "Te2": "1 Ir at 2.65 Å and 2 Ge at 2.83 Å"}, "lowest_mixture_of_other_formulas": [{"formula": "Ge3Ir2Te3", "space_group": "R-3", "share_of_atoms": 0.444, "formation_energy_eV_per_atom": -0.393, "structure_is_from": "Alexandria"}, {"formula": "Te", "share_of_atoms": 0.333}, {"formula": "IrTe3", "space_group": "P2_1/c", "share_of_atoms": 0.222, "formation_energy_eV_per_atom": -0.284, "structure_is_by_analogy": true}], "energy_above_that_mixture_meV_per_atom": 50}, "notes_on_the_results": {"notes": ["Through its 6 Te, Ge shares edges with 2 Ge and 4 Ir. Through its 6 Te, Ir shares edges with 4 Ge and 2 Ir.", "The strongest bonds, judged by their lengths, form layers, and the shortest contact between those is Te–Te at 3.37 Å.", "No lower state came from starting with parallel spins."]}, "run_times": {"relaxation_and_ground_state": ["The learned potential PET-MAD, first guess at the structure, which DFT may not use (6 atoms): 15 s on 4 vCPUs (AMD EPYC).", "r²SCAN+rVV10 single point, 2 runs (6 atoms): 9 s (225 k-points, light settings) and 37 s (60 k-points, spin-polarised) on 4 vCPUs (Intel Xeon).", "r²SCAN+rVV10 single point, 2 runs (6 atoms, 225 k-points, spin-polarised, light settings): 6 to 17 s each on 16 vCPUs (Intel Xeon).", "r²SCAN+rVV10 relaxation, 2 runs (6 atoms): 12 s (270 k-points, 8 steps) and 51 s (576 k-points, 7 steps) on 16 vCPUs (Intel Xeon).", "r²SCAN+rVV10 single point with band energies (6 atoms, 288 k-points, bands at 372 k-points): 14 s on 16 vCPUs (Intel Xeon).", "r²SCAN+rVV10 single point with density of states (6 atoms, 135 k-points, 1,080-point k-mesh for the density of states): 7 s on 16 vCPUs (Intel Xeon).", "r²SCAN+rVV10+SOC single point with density of states (6 atoms, 135 k-points, 1,080-point k-mesh for the density of states): 69 s on 16 vCPUs (Intel Xeon).", "Together these used 51 vCPU-minutes."]}}